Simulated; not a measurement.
{"formula": "KTeOF3", "space_group": "P2_1", "property": "spin–orbit splittings at the band edges", "method": {"name": "r²SCAN with spin–orbit coupling", "program": "dft", "known_error": "In our tests on 11 semiconductors with no atom heavier than tellurium, r²SCAN's split-off energies were typically 5% under the measured ones (in Carrier and Wei, arXiv:cond-mat/0403409), while its gaps are usually too narrow, and its spin splittings have had only one test against measurement (Sakano et al., arXiv:1205.3005)."}, "notes": ["The bands, and so the gap, were made self-consistent with spin–orbit coupling, with no atom moved.", "Coordinates of k are in the reciprocal axes of the conventional cell.", "The remaining notes are on the crystal's structure and ground state.", "The gap of a halide in r²SCAN is typically 25 to 35% too narrow, by our tests."], "caution": "The crystal's structure or ground state is in some doubt; see the notes after the results.", "structure": {"cell": {"a": 6.239, "b": 4.731, "c": 7.937, "beta": 100.34}, "sites": [["K", "2a", 0.1469, 0, 0.3308], ["Te", "2a", 0.3478, -0.0466, 0.7997], ["O", "2a", 0.0852, 0.0188, 0.671], ["F", "2a", 0.249, 0.0327, 1.0221], ["F", "2a", 0.286, 0.5725, 0.8617], ["F", "2a", 0.5544, 0.243, 0.3959]], "relaxed_in": "r²SCAN", "starting_structure": "a calculated one from the Materials Project"}, "values": {"r²SCAN_gap_without_the_coupling_eV": 4.92, "r²SCAN_gap_with_the_coupling_eV": 4.88, "valence_top_at": "zone-boundary point k = (0.5, 0, 0)", "conduction_bottom_at": "near k = (0.06, 0.44, −0.5)", "valence_spin_splitting_meV": 0, "valence_spin_splitting_coefficient_α_eV_Å": "under 0.05", "conduction_spin_splitting_meV": 33}, "ground_state": {"method": "r²SCAN", "program": "dft", "energy_above_hull_meV_per_atom": 84, "magnetic_order": "none"}, "notes_on_the_results": {"notes": ["Without the coupling, neither edge is a threefold level that lies clear of the other bands, so no split-off energy is given.", "Spins at the valence edge: the band's two branches lie within 1 meV of each other. Near the zone-boundary point k = (0.5, 0, 0) they have no splitting that is linear in k, or one with a coefficient under 0.05 eV Å. The fit gives about 0.022, which is too small to be resolved here.", "Spins at the conduction edge: the band's two branches lie 33 meV apart. The edge lies 0.093 Å⁻¹ from the zone-boundary point k = (0, 0.5, 0.5), where time reversal makes them meet, and 20 meV lower than the band there. The mean of the two branches is lower at the edge too, and without the coupling the edge already lies 0.07 Å⁻¹ from that point. So it has been moved by something besides the splitting, and no linear coefficient describes it. Close to that point the band's branches part by 2αk, with α of 0.50 eV Å along [0 1 0] and next to nothing across it, which doesn't count as the edge's.", "The remaining notes are on the crystal's structure and ground state.", "The crystal's relaxation moved far from the starting structure.", "The crystal lies 84 meV per atom above another structure of this formula, a measured one (COD 1536507) in space group P4_2/n."]}, "run_times": {"this_property": ["r²SCAN+SOC single point with band energies (12 atoms, 48 k-points, with a search for the band edges over many further k-points): 32 s on 16 vCPUs (AMD EPYC)."]}}